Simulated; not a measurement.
{"formula": "CuCo11O16", "space_group": "P2/m", "property": "band gap", "method": {"name": "HSE06, without phonons or spin–orbit coupling", "program": "dft", "known_error": "In our tests on 44 magnetic insulators of 3d metals, HSE06 missed the measured gap, mostly an edge of absorption, by 0.7 eV on average, and was usually too wide."}, "notes": ["The remaining notes are on the crystal's structure and ground state.", "r²SCAN binds monovalent Cu in oxides too weakly against divalent Cu and the metal, by about 0.1 eV for each Cu atom in our test against measurement. So it makes Cu₂O unstable against CuO and Cu, though the real one is stable.", "r²SCAN+U can choose the wrong magnetic order, or give one to a crystal that really has none."], "caution": "The crystal's structure or ground state is in some doubt; see the notes after the results.", "values": {"band_gap_eV": 2.08, "gap_type": null, "least_direct_gap_eV": null, "sizes_of_the_largest_moments_within_atomic_spheres_μB": {"Co": 2.49, "Cu": 1.06, "O": 0.18}}, "structure": {"cell": {"a": 5.741, "b": 5.727, "c": 8.098, "beta": 90.27}, "sites": [["Cu", "1a", 0, 0, 0], ["Co", "1d", 0.5, 0, 0], ["Co", "1f", 0, 0.5, 0.5], ["Co", "1h", 0.5, 0.5, 0.5], ["Co", "2m", 0.249, 0, 0.376], ["Co", "2n", 0.2496, 0.5, 0.1257], ["Co", "4o", 0.2528, 0.2506, 0.7488], ["O", "2m", 0.0328, 0, 0.7566], ["O", "2m", 0.4746, 0, 0.7634], ["O", "2n", 0.0294, 0.5, 0.736], ["O", "2n", 0.4738, 0.5, 0.7352], ["O", "4o", 0.2505, 0.2789, 0.5134], ["O", "4o", 0.2577, 0.2271, 0.9842]], "relaxed_in": "r²SCAN+U (U = 2.3 eV on Co)", "starting_structure": "a calculated one from the Materials Project"}, "ground_state": {"method": "r²SCAN+U", "program": "dft", "energy_above_hull_meV_per_atom": 5, "band_gap_eV": 1.02, "magnetic_order": "antiferromagnetic"}, "notes_on_the_results": {"notes": ["Whether the gap is direct is left open, since the calculated cell, of 56 atoms, is nearly 4 copies of a smaller one, whose bands it folds together.", "The remaining notes are on the crystal's structure and ground state.", "One compound that might be among its lowest competing phases, Cu₅Co₁₉O₃₂ (structure by analogy, space group R3m, with 56 atoms in its primitive cell), went uncalculated, so the energy above the hull may be too low.", "In rougher runs, whose k-points may differ, another magnetic order lies only 3.0 meV per magnetic atom above the one that is given, and has a gap in r²SCAN+U that is about 0.3 eV narrower."]}, "run_times": {"this_property": ["HSE06 single point with band energies (56 atoms, 12 k-points, bands at 10 k-points, spin-polarised): 2.5 min on 32 vCPUs (AMD EPYC)."]}}